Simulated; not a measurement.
{"formula": "ErAgPb", "space_group": "P-62m", "property": "orbital make-up of the electronic states", "method": {"name": "r²SCAN, with Löwdin's projections of the states", "program": "our DFT code", "known_error": "In our tests on 61 crystals, our DFT code and VASP agreed within 0.05 eV on a centre and 1 point on a share nine times in ten, but another choice of orbitals often changes a share by 10 to 60% of itself, and typically moves a centre by 0.1 eV, or by 0.3 for an early metal's d and 0.7 for a metal's p."}, "notes": ["Our DFT code projects the states on free atoms' orbitals, made orthogonal by Löwdin's method, and our own script averages over energy, so counts and shares are approximate.", "A shell's centre is the mean energy of the middle 80% of its filled states, over all its element's atoms, and its marks are the means around their 10% and 90% points. Its count includes its share of the bonds, so a formally empty shell has one too.", "Energies are from the Fermi level, and states are counted down to −12 eV, or −17 for Er 5d, Pb 6s and Pb 6p. A shell may have gaps between its marks, so its centre is a mean and needn't be a level. Weight in a distant band can pull a mark far out, and the centre too.", "Densities of states are of both spins, and are converged to about 5%, except beside narrow peaks and in dips. Those at the Fermi level are averaged over about 0.1 eV, so beside a steep edge they take in its tail.", "The rest of the states lies in shells that aren't named, such as most elements' outer s, or in no orbital, as between the atoms. Most metals' empty p shells aren't projected on, so their neighbours' counts and shares take in part of that weight.", "The d shell of Er is wide enough to take in part of the neighbours' states, so its weight in the filled states and at the Fermi level can be too high.", "These states are calculated without spin–orbit coupling, which would split Pb 6p.", "The remaining notes are on the crystal's structure and ground state.", "A real form can lie above another if it is made at high pressure or temperature. DFT can also misrank two forms, as r²SCAN puts rutile above anatase, and hcp Co above bcc.", "Er is calculated as trivalent, with its 4f electrons held in the core, so their moment and levels are left out. Its PAW file is pslibrary's, regenerated with an added f projector that was set by agreement with VASP.", "The ground state's values with spin–orbit coupling are our DFT code's without it, plus the changes that VASP finds in r²SCAN, since our DFT code can't add it with our PAW files that hold 4f electrons in the core."], "caution": "The crystal's structure or ground state is in some doubt; see the notes after the results.", "structure": {"cell": {"a": 7.456, "c": 4.486}, "sites": [["Er", "3f", 0.4267, 0, 0], ["Ag", "3g", 0.7527, 0, 0.5], ["Pb", "1a", 0, 0, 0], ["Pb", "2d", "1/3", "2/3", 0.5]], "relaxed_in": "r²SCAN", "starting_structure": "a calculated one from the Materials Project"}, "values": {"filled_shells": {"Er 5d": {"electrons_per_atom": 2.0, "centre_eV": -2.41, "lower_mark_eV": -7.5, "upper_mark_eV": -0.7}, "Ag 4d": {"electrons_per_atom": 9.8, "centre_eV": -5.27, "lower_mark_eV": -5.8, "upper_mark_eV": -4.4}, "Pb 6s": {"electrons_per_atom": 1.5, "centre_eV": -9.49, "lower_mark_eV": -10.2, "upper_mark_eV": -5.4}, "Pb 6p": {"electrons_per_atom": 3.3, "centre_eV": -2.68, "lower_mark_eV": -5.6, "upper_mark_eV": -0.9}}, "states_at_the_fermi_level_per_eV_per_atom": 0.13, "mean_states_per_eV_per_atom_in_ranges_from_the_fermi_level": {"−1.5 to 0 eV": 0.41, "−0.3 to 0 eV": 0.12, "0 to 0.3 eV": 0.12, "0 to 1.5 eV": 0.56}, "shares_at_the_fermi_level_percent": {"Er 5d": 69, "Pb 6p": 21, "Ag 4d": 4, "Pb 6s": 1, "the rest": 6}, "states_at_the_fermi_level_per_eV_per_atom_of_its_element": {"Er 5d": 0.26, "Ag 4d": 0.014, "Pb 6s": 0.002, "Pb 6p": 0.079}}, "ground_state": {"method": "r²SCAN", "program": "our DFT code", "energy_above_hull_meV_per_atom": 23, "magnetic_order_without_4f_moments": "none"}, "notes_on_the_results": {"notes": ["Within 1.5 eV of the Fermi level the density of states, per eV and atom and averaged over about 0.1 eV, is highest (0.94) at +0.70 eV. Within 1.5 eV of the Fermi level it is lowest (0.10) at −0.05 eV.", "The remaining notes are on the crystal's structure and ground state.", "The crystal lies 23 meV per atom above another structure of this formula, one built by analogy with a form of HoAgPb, in space group P6_3mc."]}, "run_times": {"this_property": ["Our DFT code, r²SCAN single point with density of states (9 atoms, 288 k-points, 1,500-point k-mesh for the density of states): 30 s on 16 vCPUs (AMD EPYC)."]}}